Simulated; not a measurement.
{"formula": "TaRu2Pt", "space_group": "P4/mmm", "property": "relaxed structure and formation energy", "method": {"name": "r²SCAN", "program": "dft", "known_error": "On alloys and other crystals with few anions or none in our tests, it missed measured formation enthalpies by 0.05 eV per atom and volumes by 1.5% on average. Its competing phases and elements may have used one too. Put on one zero, their energies agreed within 0.13 meV per atom in nine of ten, but about one magnetic run in fifty ended in another state."}, "notes": ["A learned potential took the relaxation's first steps, and DFT finished it. No distortion of lower symmetry was looked for, except any that an order of spins or orbitals brings, so the crystal may be unstable against one.", "The values with spin–orbit coupling rest on a further run, with no atom moved. All the others leave it out.", "The hull is built from a list of measured and predicted phases of these elements, in the same method. Most of those were relaxed by a learned potential and then loosely by DFT, which in a few left the potential's cell as it was.", "In our tests the cohesive energies of 22 transition metals missed by 0.4 eV per atom on average, and a compound carries its elements' errors in proportion.", "The states at the Fermi level are averaged over about 0.1 eV.", "The formation energy is relative to bcc Ta, hcp Ru and fcc Pt.", "Our list of phases has no other structure of this formula, so none was compared."], "structure": {"cell": {"a": 3.914, "c": 3.852}, "sites": [["Ta", "1a", 0, 0, 0], ["Ru", "2e", 0, 0.5, 0.5], ["Pt", "1c", 0.5, 0.5, 0]], "relaxed_in": "r²SCAN", "before_relaxation": {"source": "a calculated one from the Alexandria database", "space_group": "P4/mmm", "cell": {"a": 3.951, "c": 3.866}, "sites": [["Ta", "1a", 0, 0, 0], ["Ru", "2e", 0, 0.5, 0.5], ["Pt", "1c", 0.5, 0.5, 0]]}}, "values": {"formation_energy_eV_per_atom": -0.499, "energy_above_hull_meV_per_atom": 0, "cohesive_energy_eV_per_atom": 7.06, "band_gap_eV": 0.0, "states_at_fermi_level_per_eV_per_atom": 0.7, "unenhanced_sommerfeld_coefficient_mJ_per_K2_per_mol_of_atoms": 1.65, "density_g_per_cm3": 16.27, "volume_Å3_per_atom": 14.75, "magnetic_order": "none", "formation_energy_with_spin_orbit_eV_per_atom": -0.501, "band_gap_with_spin_orbit_eV": 0.0, "states_at_fermi_level_with_spin_orbit_per_eV_per_atom": 0.71, "dimensions_of_bonding": 3, "is_polar": false, "nearest_neighbours_Å": {"Ru–Pt": 2.75, "Ta–Ru": 2.75}, "neighbours": {"Ta": "8 Ru at 2.75 Å and 4 Pt at 2.77 Å [cuboctahedron]", "Ru": "4 Ta at 2.75 Å, 4 Pt at 2.75 Å and 4 Ru at 2.77 Å [cuboctahedron]", "Pt": "8 Ru at 2.75 Å and 4 Ta at 2.77 Å [cuboctahedron]"}, "shortest_distances_of_other_pairs_Å": {"Ta–Ta": 3.85, "Pt–Pt": 3.85}, "lowest_mixture_of_other_formulas": [{"formula": "Ta2Ru3Pt3", "space_group": "Pmmm", "share_of_atoms": 0.667, "formation_energy_eV_per_atom": -0.596, "structure_is_from": "Alexandria"}, {"formula": "Ta3Ru5", "space_group": "Pbam", "share_of_atoms": 0.222, "formation_energy_eV_per_atom": -0.401, "structure_is_by_analogy": true}, {"formula": "Ru", "share_of_atoms": 0.111}], "energy_above_that_mixture_meV_per_atom": -12}, "notes_on_the_results": {"notes": ["The relaxed crystal is itself among the listed phases, one from Alexandria.", "No lower state came from starting with parallel or opposed spins."]}, "run_times": {"relaxation_and_ground_state": ["The learned potential PET-MAD, first guess at the structure, which DFT may not use (4 atoms): 12 s on 4 vCPUs (AMD EPYC).", "r²SCAN single point, 16 runs: from 7 s (4 atoms, 128 k-points, spin-polarised) to 19 s (8 atoms, 300 k-points, spin-polarised, light settings) on 4 vCPUs (AMD EPYC), summing to 3.2 min.", "r²SCAN relaxation (4 atoms, 600 k-points, 5 steps): 9 s on 4 vCPUs (AMD EPYC).", "r²SCAN relaxation (4 atoms, 3,528 k-points, 4 steps): 13 s on 16 vCPUs (AMD EPYC).", "r²SCAN single point with band energies (4 atoms, 686 k-points, bands at 333 k-points): 18 s on 4 vCPUs (AMD EPYC).", "r²SCAN single point with density of states (4 atoms, 2,304 k-points): 14 s on 4 vCPUs (AMD EPYC).", "r²SCAN+SOC single point with density of states (4 atoms, 2,304 k-points): 16 s on 16 vCPUs (AMD EPYC).", "Together these used 24 vCPU-minutes."]}}